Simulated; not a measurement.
{"material": "amorphous Hf₅₀Si₂₃Lu₁₄Al₁₃ oxide", "family": "amorphous high-κ oxides", "design": {"base": "Hf", "second": "Lu", "second_percent": 14, "third": "Si", "third_percent": 23, "fourth": "Al", "fourth_percent": 13, "nitrogen": 0}, "nominal_atomic_percent": {"Al": 4.54, "Hf": 17.45, "Lu": 4.89, "O": 65.1, "Si": 8.03}, "method": "One cell of this glass, which learned potentials quenched from the melt and DFT then relaxed. One cell's values scatter about the glass's. Springs kept the hot anions from pairing. So fast a quench leaves more disorder than a real glass has, and the composition may really crystallise or unmix. VASP then calculated the cells in r²SCAN+rVV10 at one k-point, without spin. A cell counts as relaxed if no force is over 0.15 eV/Å. A learned potential proposes how the ions follow a strain or a field, and directions in which it slides are pinned. That can leave one cell's modulus a fifth too high. The moduli are Voigt's averages, an upper bound. Neighbours are counted within 1.32 times the cation's usual distance to its three nearest anions, and their means are over the cations. The mean bond length averages each kind of bond's median. The formation energy is from the elements' crystals and molecules, whose runs had their own cutoff and k-meshes, with no correction. The electrons' responses are plain r²SCAN's. The spectrum is of independent electrons on a finer mesh, with the empty bands raised by HSE06's shift. Tauc's line is fitted where α is 30,000 to 200,000 per cm, and no gap is given where it ends well below the cells' lowest transitions. The index is at 633 nm, from ε∞ in a finite field, with that spectrum's dispersion.", "check_against_measurements": {"summary": "Against measurements on dense films and bulk glasses of oxides and oxynitrides, this method's mean error, and its root-mean-square error in a change, were: density 1% low and 5% (45 cases); Young's modulus 18% low and 21% (29 cases); index 1% high and 3% (34 cases); dielectric constant κ 3% low and 37% (76 cases); Tauc gap 13% low and 23% (31 cases, and 1 with no value). Over amorphous materials of all sorts, they were 1% high and 2% for 50 bond lengths, and 1% high and 13% for 53 coordination numbers. No formation energy or thermal conductivity was compared.", "properties": {"density": {"bar": "met", "least_change_taken_as_resolved": "12%"}, "Young's modulus": {"bar": "missed, with an error in a change of 21% (23% among films), against a bar of 11% and 64% for predicting no change", "least_change_taken_as_resolved": "26%"}, "refractive index": {"bar": "missed, with an error in a change of 4.1% among films, against a bar of 3.5% and 19% for predicting no change", "least_change_taken_as_resolved": "7%"}, "dielectric constant κ": {"bar": "missed, with an error in a change of 37% (45% among films), against a bar of 15% and 90% for predicting no change", "least_change_taken_as_resolved": "57%"}, "Tauc gap": {"bar": "missed, with an error in a change of 23%, against a bar of 9% and 39% for predicting no change", "least_change_taken_as_resolved": "26%"}, "mean bond length": {"bar": "missed, with an error in a change of 2.7% among films, against a bar of 2% and 22% for predicting no change", "least_change_taken_as_resolved": "4%"}, "mean coordination number": {"bar": "missed, with an error in a change of 13% (15% among films), against a bar of 10% and 69% for predicting no change", "least_change_taken_as_resolved": "17%"}}}, "atoms_in_the_cell": {"Al": 5, "Hf": 17, "Lu": 5, "O": 65, "Si": 8}, "density_g_per_cm3": 7.312, "youngs_modulus_gpa": 126.099, "mean_coordination": 5.6, "mean_bond_length_angstrom": 2.006, "formation_energy_ev_per_atom": -3.474, "bulk_modulus_gpa": 107.987, "shear_modulus_gpa": 48.3, "failures": [], "structure_from_the_learned_potential": {"cubic_cell_side_angstrom": 10.65, "positions_angstrom": {"Al": [[1.927, 8.854, 6.443], [1.21, 2.872, 2.575], [9.981, 3.711, 4.827], [8.268, 6.218, 9.59], [5.491, 7.674, 2.815]], "Hf": [[0.348, 6.681, 8.637], [3.865, 10.396, 8.773], [3.116, 3.151, 10.351], [2.154, 8.104, 3.629], [4.908, 10.474, 5.037], [0.049, 3.843, 0.142], [4.239, 2.484, 3.244], [3.584, 6.686, 8.636], [9.869, 8.143, 4.69], [9.333, 0.945, 0.82], [9.613, 8.387, 1.175], [8.049, 3.02, 2.589], [4.303, 2.357, 6.957], [7.057, 10.429, 2.787], [8.986, 0.407, 5.196], [0.661, 9.841, 9.241], [5.045, 7.006, 5.751]], "Lu": [[1.527, 1.083, 5.393], [2.895, 6.413, 1.093], [5.775, 4.815, 1.068], [6.159, 8.642, 0.019], [2.077, 0.089, 1.584]], "O": [[9.81, 5.351, 9.683], [0.287, 8.517, 2.946], [2.354, 10.312, 10.117], [3.871, 5.066, 10.151], [3.556, 1.776, 8.876], [1.955, 6.877, 9.858], [4.952, 0.593, 3.152], [2.444, 3.173, 6.705], [6.411, 7.801, 7.026], [5.536, 8.609, 4.547], [5.007, 5.676, 7.565], [8.885, 2.963, 0.656], [3.205, 2.087, 1.465], [8.133, 3.659, 4.656], [7.211, 7.278, 2.791], [2.114, 10.365, 7.52], [9.699, 0.46, 9.278], [6.9, 0.408, 4.759], [5.332, 0.136, 10.235], [5.063, 6.881, 1.165], [8.893, 1.158, 2.922], [3.107, 5.363, 5.382], [5.543, 3.247, 8.208], [9.106, 6.299, 4.281], [5.339, 2.857, 0.085], [2.866, 9.596, 4.963], [3.429, 7.817, 6.905], [7.045, 1.335, 1.326], [6.829, 5.21, 9.514], [7.649, 9.522, 8.584], [9.669, 6.509, 1.785], [8.702, 8.933, 6.228], [7.739, 4.944, 2.061], [4.419, 8.388, 9.328], [0.12, 10.104, 5.402], [2.76, 8.644, 1.83], [7.906, 7.455, 0.056], [10.24, 3.603, 3.074], [8.355, 0.938, 7.026], [8.621, 9.428, 3.697], [6.193, 5.622, 4.89], [5.554, 3.193, 5.496], [2.412, 3.631, 3.76], [1.684, 4.276, 1.168], [0.707, 8.416, 7.748], [0.139, 10.12, 0.783], [8.194, 9.837, 1.008], [7.362, 4.588, 6.96], [1.55, 1.233, 3.318], [5.731, 9.21, 1.955], [4.888, 0.34, 7.06], [4.098, 4.733, 2.489], [10.437, 8.141, 10.009], [1.873, 6.142, 3.031], [0.492, 1.958, 1.076], [1.086, 7.651, 5.354], [1.899, 5.653, 7.662], [7.398, 1.418, 9.484], [1.295, 3.28, 9.446], [8.764, 7.076, 8.085], [4.052, 6.897, 3.776], [10.233, 2.045, 5.368], [6.061, 3.175, 2.778], [0.414, 4.68, 5.784], [3.697, 1.547, 5.1]], "Si": [[8.424, 6.235, 2.793], [1.915, 4.662, 6.337], [6.171, 1.493, 10.579], [7.86, 8.312, 7.432], [8.22, 0.431, 8.499], [6.212, 4.668, 8.105], [3.056, 5.223, 3.7], [6.797, 4.238, 5.45]]}}, "structure_relaxed_by_dft": {"cubic_cell_side_angstrom": 10.643, "positions_angstrom": {"Al": [[1.925, 8.828, 6.449], [1.221, 2.868, 2.569], [9.982, 3.724, 4.817], [8.272, 6.211, 9.585], [5.497, 7.675, 2.816]], "Hf": [[0.342, 6.67, 8.63], [3.86, 10.391, 8.772], [3.112, 3.155, 10.344], [2.135, 8.081, 3.64], [4.896, 10.457, 5.036], [0.051, 3.854, 0.167], [4.244, 2.484, 3.253], [3.585, 6.676, 8.631], [9.849, 8.153, 4.7], [9.315, 0.948, 0.793], [9.591, 8.394, 1.184], [8.052, 3.012, 2.592], [4.314, 2.346, 6.959], [7.038, 10.426, 2.777], [8.966, 0.429, 5.169], [0.66, 9.816, 9.244], [5.022, 6.985, 5.738]], "Lu": [[1.528, 1.072, 5.413], [2.889, 6.413, 1.094], [5.782, 4.823, 1.057], [6.164, 8.649, 10.64], [2.094, 0.075, 1.595]], "O": [[9.807, 5.34, 9.668], [0.276, 8.514, 2.953], [2.352, 10.312, 10.118], [3.874, 5.064, 10.132], [3.547, 1.776, 8.869], [1.958, 6.894, 9.846], [4.934, 0.582, 3.152], [2.46, 3.176, 6.714], [6.382, 7.796, 7.023], [5.536, 8.595, 4.532], [5.003, 5.658, 7.557], [8.877, 2.967, 0.654], [3.208, 2.092, 1.467], [8.138, 3.658, 4.652], [7.227, 7.288, 2.768], [2.111, 10.34, 7.523], [9.7, 0.441, 9.247], [6.882, 0.417, 4.747], [5.33, 0.149, 10.224], [5.066, 6.881, 1.169], [8.882, 1.147, 2.905], [3.123, 5.359, 5.388], [5.562, 3.225, 8.211], [9.107, 6.298, 4.274], [5.332, 2.862, 0.088], [2.853, 9.584, 4.966], [3.42, 7.799, 6.894], [7.035, 1.344, 1.331], [6.826, 5.214, 9.508], [7.625, 9.525, 8.578], [9.681, 6.497, 1.768], [8.67, 8.941, 6.221], [7.742, 4.94, 2.065], [4.412, 8.39, 9.313], [0.096, 10.094, 5.39], [2.747, 8.614, 1.835], [7.913, 7.446, 0.058], [10.239, 3.597, 3.063], [8.329, 0.961, 7.007], [8.611, 9.428, 3.684], [6.199, 5.625, 4.877], [5.555, 3.194, 5.496], [2.413, 3.623, 3.77], [1.703, 4.271, 1.18], [0.682, 8.406, 7.738], [0.126, 10.114, 0.783], [8.168, 9.84, 0.984], [7.369, 4.589, 6.955], [1.563, 1.237, 3.325], [5.717, 9.206, 1.947], [4.883, 0.326, 7.058], [4.112, 4.714, 2.508], [10.433, 8.121, 10.015], [1.863, 6.129, 3.044], [0.493, 1.96, 1.067], [1.072, 7.637, 5.36], [1.912, 5.657, 7.667], [7.421, 1.416, 9.502], [1.296, 3.309, 9.443], [8.747, 7.079, 8.08], [4.046, 6.889, 3.772], [10.228, 2.054, 5.349], [6.069, 3.164, 2.796], [0.42, 4.68, 5.789], [3.706, 1.544, 5.105]], "Si": [[8.43, 6.232, 2.783], [1.922, 4.662, 6.347], [6.171, 1.502, 10.576], [7.834, 8.309, 7.426], [8.217, 0.438, 8.48], [6.215, 4.658, 8.098], [3.058, 5.214, 3.705], [6.803, 4.24, 5.44]]}}, "run_times": ["melt and quench on the learned potential PET-MAD-S 1.6 (with VASP's single points, to correct its pressure), 6 runs (98 to 103 atoms): 5,618 to 10,537 s each on 4 vCPUs (AMD EPYC).", "r²SCAN+rVV10 relaxation in VASP, 6 runs (98 to 103 atoms): 883 to 6,948 s each on 16 vCPUs (AMD EPYC, Intel Xeon).", "r²SCAN response to a field in VASP, 4 runs (98 to 103 atoms): 1,069 to 4,634 s each on 16 vCPUs (AMD EPYC, Intel Xeon).", "r²SCAN+rVV10 force constants in VASP, 4 runs (98 to 103 atoms): 605 to 998 s each on 16 vCPUs (AMD EPYC, Intel Xeon).", "r²SCAN+rVV10 elastic constants in VASP, 6 runs (98 to 103 atoms): 1,224 to 2,255 s each on 16 vCPUs (AMD EPYC, Intel Xeon).", "HSE06 levels in VASP, 4 runs (98 to 103 atoms): 225 to 374 s each on 16 vCPUs (AMD EPYC, Intel Xeon).", "r²SCAN optical spectrum in VASP, 4 runs (98 to 103 atoms): 676 to 1,318 s each on 16 vCPUs (AMD EPYC, Intel Xeon)."]}